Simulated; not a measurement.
{"formula": "Ba2Au3Ga6", "space_group": "P-62m", "property": "Bader charges", "method": {"name": "r²SCAN, with Bader's analysis of the density", "program": "our DFT code", "known_error": "In our tests on over 100 crystals, our DFT code's and VASP's mean charges of an element differed by 0.01 e in the median, and by about 0.3 e at most, in perchlorates, where our DFT code's match a calculation with all the electrons."}, "notes": ["Sites are numbered by element in the order of the structure's list, and are given only where an element's atoms differ by 0.05 e or more.", "A Bader charge is not an oxidation state: in a salt it's usually smaller, and in an alloy it also counts how the atoms share the space.", "Our own script averages the atoms' charges, and gives any maximum of the density on a bond between two like atoms of a non-metal or metalloid to those atoms.", "Electrons between the atoms, as in an electride, count as an atom's unless the density has a maximum there.", "The values leave out spin–orbit coupling."], "structure": {"cell": {"a": 8.063, "c": 4.483}, "sites": [["Ba", "2c", "1/3", "2/3", 0], ["Au", "3g", 0.3509, 0, 0.5], ["Ga", "3f", 0.184, 0, 0], ["Ga", "3g", 0.6897, 0, 0.5]], "relaxed_in": "r²SCAN", "starting_structure": "a calculated one from the Alexandria database"}, "values": {"mean_charges_e": {"Ba": 1.29, "Au": -1.12, "Ga": 0.13}, "charges_of_unlike_sites_e": {"Ga1": 0.07, "Ga2": 0.19}, "mean_basin_volumes_Å3": {"Ba": 25.7, "Au": 27.7, "Ga": 19.7}}, "ground_state": {"method": "r²SCAN", "program": "our DFT code", "energy_above_hull_meV_per_atom": 65, "magnetic_order": "none"}, "run_times": {"this_property": ["Our DFT code, r²SCAN single point with Bader charges (11 atoms, 396 k-points): 26 s on 4 vCPUs (AMD EPYC)."]}}